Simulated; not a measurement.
{"formula": "C9H11BrN2O3", "space_group": "P-1", "property": "spin–orbit splittings at the band edges", "method": {"name": "r²SCAN with spin–orbit coupling", "program": "dft", "known_error": "In our tests on 11 semiconductors with no atom heavier than tellurium, r²SCAN's split-off energies were typically 5% under the measured ones (in Carrier and Wei, arXiv:cond-mat/0403409), while its gaps are usually too narrow, and its spin splittings have had only one test against measurement (Sakano et al., arXiv:1205.3005)."}, "notes": ["The bands, and so the gap, were made self-consistent with spin–orbit coupling, with no atom moved.", "The crystal has an inversion, which with time reversal keeps every level twofold, so no band's spins are split.", "Coordinates of k are in the reciprocal axes of the conventional cell.", "The remaining notes are on the crystal's structure and ground state.", "In a crystal of molecules, the gap in r²SCAN+rVV10 was typically 35 to 45% narrower than by G₀W₀ in our tests."], "values": {"r²SCAN_gap_without_the_coupling_eV": 3.48, "r²SCAN_gap_with_the_coupling_eV": 3.47, "valence_top_at": "zone-boundary point k = (0.5, 0, −0.5)", "conduction_bottom_at": "zone-boundary point k = (0.5, 0, 0)", "valence_spin_splitting_meV": 0, "valence_spin_splitting_coefficient_α_eV_Å": 0, "conduction_spin_splitting_meV": 0, "conduction_spin_splitting_coefficient_α_eV_Å": 0}, "structure": {"cell": {"a": 7.738, "b": 7.735, "c": 9.165, "alpha": 102.03, "beta": 97.97, "gamma": 108}, "sites": [["C", "2i", 0.0039, 0.3652, 0.2095], ["C", "2i", 0.149, 0.907, 0.2515], ["C", "2i", 0.1711, 0.6072, 0.8574], ["C", "2i", 0.217, 0.9811, 0.5348], ["C", "2i", 0.2572, 0.5107, 0.7412], ["C", "2i", 0.3544, 0.1124, 0.6547], ["C", "2i", 0.4113, 0.1819, 0.4376], ["C", "2i", 0.4779, 0.239, 0.595], ["C", "2i", 0.4839, 0.2672, 0.3212], ["H", "2i", 0.083, 0.7649, 0.261], ["H", "2i", 0.0427, 0.9579, 0.2048], ["H", "2i", 0.1015, 0.859, 0.5343], ["H", "2i", 0.1388, 0.5241, 0.9399], ["H", "2i", 0.155, 0.3793, 0.6669], ["H", "2i", 0.1883, 0.2601, 0.1509], ["H", "2i", 0.2437, 0.9048, 0.1746], ["H", "2i", 0.2714, 0.7446, 0.924], ["H", "2i", 0.257, 0.5994, 0.5379], ["H", "2i", 0.368, 0.4777, 0.8033], ["H", "2i", 0.4029, 0.6385, 0.3419], ["O", "2i", 0.0686, 0.2742, 0.1043], ["O", "2i", 0.0795, 0.4221, 0.3453], ["O", "2i", 0.3844, 0.2418, 0.1931], ["N", "2i", 0.2524, 0.0251, 0.4032], ["N", "2i", 0.3358, 0.6239, 0.643], ["Br", "2i", 0.3686, 0.1262, 0.863]], "relaxed_in": "r²SCAN+rVV10", "starting_structure": "a measured one from the Crystallography Open Database"}, "ground_state": {"method": "r²SCAN+rVV10", "program": "dft", "energy_above_hull_meV_per_atom": 230, "magnetic_order": "none"}, "notes_on_the_results": {"notes": ["Without the coupling, neither edge is a threefold level that lies clear of the other bands, so no split-off energy is given.", "The remaining notes are on the crystal's structure and ground state.", "Its volume ends 6% smaller than in the measured structure from which it began. The calculation leaves out thermal and zero-point expansion."]}, "run_times": {"this_property": ["r²SCAN single point, 2 runs (52 atoms): 9 s (3×3×3 k-mesh) and 14 s (80 k-points) on 16 vCPUs (AMD EPYC).", "r²SCAN single point with band energies, 3 runs (52 atoms, 3×3×3 k-mesh): from 9 s (bands at 30 k-points) to 21 s (bands at 106 k-points) on 16 vCPUs (AMD EPYC), summing to 46 s.", "r²SCAN+SOC single point with band energies (52 atoms, 3×3×3 k-mesh, with a search for the band edges over many further k-points): 26 s on 16 vCPUs (AMD EPYC).", "Together these used 25 vCPU-minutes."]}}